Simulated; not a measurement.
{"formula": "KGaCr2O8", "space_group": "C2/m", "property": "orbital make-up of the electronic states", "method": {"name": "r²SCAN, with Löwdin's projections of the states", "program": "our DFT code", "known_error": "In our tests on 61 crystals, our DFT code and VASP agreed within 0.05 eV on a centre and 1 point on a share nine times in ten, but another choice of orbitals often changes a share by 10 to 60% of itself, and typically moves a centre by 0.1 eV, or by 0.3 for an early metal's d and 0.7 for a metal's p."}, "notes": ["Our DFT code projects the states on free atoms' orbitals, made orthogonal by Löwdin's method, and our own script averages over energy, so counts and shares are approximate.", "A shell's centre is the mean energy of the middle 80% of its filled states, over all its element's atoms, and its marks are the means around their 10% and 90% points. Its count includes its share of the bonds, so a formally empty shell has one too.", "What a shell has below the lowest energy that is counted, as in the 2s bands of N, O and F, is left out, so its count can be short.", "Energies are from the valence-band top, and states are counted down to −12 eV, or −17 for K 3p and Ga 4s. A shell may have gaps between its marks, so its centre is a mean and needn't be a level. Weight in a distant band can pull a mark far out, and the centre too.", "The shares of the highest filled and the lowest empty state are means over any states that are degenerate with them. Those within 0.3 eV can differ, since a flatter band nearby can outweigh that state.", "The rest of the states lies in shells that aren't named, such as most elements' outer s, or in no orbital, as between the atoms. Most metals' empty p shells aren't projected on, so their neighbours' counts and shares take in part of that weight.", "The remaining notes are on the crystal's structure and ground state.", "In a chromate or an alkali metal's vanadate, the gap in r²SCAN can be too wide, as four were by 15 to 23% in our tests."], "values": {"filled_shells": {"K 3p": {"electrons_per_atom": 6.0, "centre_eV": -10.71, "lower_mark_eV": -10.7, "upper_mark_eV": -10.6}, "Ga 4s": {"electrons_per_atom": 0.4, "centre_eV": -6.3, "lower_mark_eV": -6.4, "upper_mark_eV": -4.5}, "Ga 4p": {"electrons_per_atom": 0.7, "centre_eV": -4.35, "lower_mark_eV": -4.9, "upper_mark_eV": -1.9}, "Cr 3d": {"electrons_per_atom": 3.9, "centre_eV": -3.65, "lower_mark_eV": -4.9, "upper_mark_eV": -2.6}, "O 2p": {"electrons_per_atom": 4.7, "centre_eV": -2.15, "lower_mark_eV": -4.5, "upper_mark_eV": -0.5}}, "shares_within_0.3_eV_of_the_valence_band_top_percent": {"O 2p": 99, "the rest": 1}, "shares_within_0.3_eV_of_the_conduction_band_bottom_percent": {"Cr 3d": 56, "O 2p": 33, "Ga 4s": 3, "Ga 4p": 2, "the rest": 6}, "shares_of_the_highest_filled_state_percent": {"O 2p": 99}, "shares_of_the_lowest_empty_state_percent": {"Cr 3d": 57, "O 2p": 30, "Ga 4s": 4, "Ga 4p": 2, "the rest": 6}}, "structure": {"cell": {"a": 8.53, "b": 5.441, "c": 7.676, "beta": 95.2}, "sites": [["K", "2a", 0, 0, 0], ["Ga", "2c", 0, 0, 0.5], ["Cr", "4i", 0.3757, 0, 0.7038], ["O", "4i", 0.2288, 0, 0.552], ["O", "4i", 0.3165, 0, 0.8951], ["O", "8j", 0.0162, 0.2485, 0.3181]], "relaxed_in": "r²SCAN", "starting_structure": "a calculated one from the Materials Cloud three-dimensional crystals database, as copied in the data set Massive Atomic Diversity"}, "ground_state": {"method": "r²SCAN", "program": "our DFT code", "energy_above_hull_meV_per_atom": 0, "magnetic_order": "none"}, "notes_on_the_results": {"notes": ["The highest energy at which K 3p holds most of the states is −10.61 eV, and the next band begins 4.20 eV above that."]}, "run_times": {"this_property": ["Our DFT code, r²SCAN single point with density of states (12 atoms, 144 k-points, 1,152-point k-mesh for the density of states): 20 s on 16 vCPUs (AMD EPYC)."]}}